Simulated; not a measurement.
{"formula": "La2YP3", "space_group": "P-3m1", "property": "optical response and colour of a metal", "method": {"name": "r²SCAN+rVV10", "program": "dft", "known_error": "In our tests on 21 metals, its reflectance near 633 nm missed the measured one by 4 percentage points in the median, but by 19 to 28 in copper, TiN and AuAl₂, and in an earlier test by 38 in VN."}, "notes": ["The spectrum is that of independent particles, without local fields or spin–orbit coupling. The free electrons' damping isn't calculated, but taken as 0.1 eV. The transitions between bands are smeared by 0.1 eV, and their lifetimes, which would smooth peaks and dips, are left out.", "A reflectance is a flat surface's at normal incidence, and the colour is that of its mirror reflection in daylight. They and ε are means over polarisations. The film is free-standing and has that mean ε, and the sunlight is AM1.5G. The sphere is far smaller than the wavelength, and a value for a range is a mean over photon energy. The dip is the lowest clear local minimum from 390 to 750 nm, and its place is only rough.", "r²SCAN+rVV10 misplaces the f levels of La, so the transitions from or to them are unreliable."], "caution": "Some of these results are doubtful; see the notes after them.", "structure": {"cell": {"a": 4.188, "c": 10.261}, "sites": [["La", "2d", "1/3", "2/3", 0.3266], ["Y", "1a", 0, 0, 0], ["P", "1b", 0, 0, 0.5], ["P", "2d", "1/3", "2/3", 0.8454]], "relaxed_in": "r²SCAN+rVV10", "starting_structure": "a calculated one from the Open Quantum Materials Database"}, "values": {"unscreened_plasma_energy_of_free_electrons_eV": null, "polarisation_of_plasmon_and_onset": "none, as they are those of the mean ε", "lowest_plasmon_eV": null, "interband_onset_eV": 0.34, "reflectance_percent": {"450 nm": 32, "550 nm": 32, "633 nm": 35, "650 nm": 35}, "permittivity_at_633_nm": {"ε1": 8.3, "ε2": 9.2}, "dip_in_reflectance": {"wavelength_nm": 500, "reflectance_percent": 31}, "interband_ε2": {"0.5 eV": 6.2, "0.75 eV": 11, "1 eV": 9.8, "1.25 eV": 9.0, "1.5 eV": 8.6, "2 eV": 9.0, "3 eV": 8.1, "5 eV": 8.2}, "colour_CIELAB": {"L*": 64, "a*": 3, "b*": 1, "C*": 3}, "sunlight_absorbed_by_an_opaque_piece_percent": 65, "daylight_through_a_10_nm_film_percent": 45, "width_of_hyperbolic_range_eV": 0.0, "absorption_of_a_small_sphere_in_water_um2_per_um3": {"400 to 700 nm": 11, "700 to 1350 nm": 4.6}, "mean_interband_ε2_from_800_to_2500_nm": 9.4}, "ground_state": {"method": "r²SCAN+rVV10", "program": "dft", "energy_above_hull_meV_per_atom": 15, "magnetic_order": "none"}, "notes_on_the_results": {"notes": ["In this method it is a semimetal, whose few free carriers depend on how the Fermi level is smeared. Their plasma energy comes out about 0.8 eV, which is too rough to count as a value, and the plasmon gets none either.", "Up to 8 eV, the mean ε₂ of the transitions between bands has local peaks of 11 at 0.8 eV, 10 at 4.3 eV and 8.6 at 6.6 eV. It first reaches 1 at 0.34 eV.", "The absorption of a small sphere of it in water has no strong, clear peak between 0.5 and 5 eV, but rises to 48 μm² per μm³ by 5 eV. The sphere's plasmon needs ε₁ near −3.5 and a small ε₂.", "From 6.53 eV to 6.60 eV, ε₁ is negative for one polarisation and positive for another. But to count as hyperbolic it has to be larger in size than ε₂ in both, and no such range is 0.05 eV wide. Within that stretch it comes nearest at 6.58 eV, where ε is −0.22 + 8.3i across c and 0.22 + 9.1i along c.", "The remaining notes are on the crystal's structure and ground state.", "The ground state's bands, in r²SCAN+rVV10, touch or overlap only slightly, and that functional can close a real gap."]}, "run_times": {"this_property": ["r²SCAN+rVV10 single point with independent-particle optics (6 atoms, 540 k-points, 98 bands, k·p interpolation between the k-points): 44 s on 4 vCPUs (AMD EPYC)."]}}